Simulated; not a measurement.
{"formula": "LaSc2Ga", "space_group": "P4/mmm", "property": "a calculation that gave no result", "of": {"calculation": "magnetocrystalline anisotropy", "settings": {"functional": "r2SCAN", "self-consistent": false}}, "method": {"name": "magnetocrystalline anisotropy, for the crystal as relaxed in r²SCAN", "program": "dft"}, "caution": "The crystal's structure or ground state is in some doubt; see the notes after the results.", "structure": {"cell": {"a": 3.402, "c": 8.431}, "sites": [["La", "1a", 0, 0, 0], ["Sc", "2h", 0.5, 0.5, 0.3039], ["Ga", "1b", 0, 0, 0.5]], "relaxed_in": "r²SCAN", "starting_structure": "a calculated one from the Alexandria database"}, "ground_state": {"method": "r²SCAN", "program": "dft", "energy_above_hull_meV_per_atom": 106, "magnetic_order": "antiferromagnetic", "kind_of_order_is_decided_in_this_method": false}, "notes_on_the_results": {"notes": ["The anisotropy is not settled, since the spins' response to spin–orbit coupling could not be solved.", "The remaining notes are on the crystal's structure and ground state.", "The magnetic order is undecided, since the lowest states are too close to rank with confidence. DFT often gives a metal weak moments that the real one lacks, so this one's may not be real."]}, "run_times": {"this_calculation": ["r²SCAN single point with force-theorem magnetic anisotropy, stopped by an error (8 atoms, 363 k-points, spin-polarised): 64 s on 16 vCPUs (Intel Xeon)."]}}